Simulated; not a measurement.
{"formula": "La2RhPd3Sn4", "space_group": "P-4m2", "property": "Mössbauer parameters", "of": {"nucleus": "119Sn"}, "method": {"name": "r²SCAN", "program": "dft", "known_error": "In our tests its isomer shifts missed 27 measured ones by 0.12 mm/s on average, and its splittings were typically a quarter off, and too large for tin(II)."}, "notes": ["The parameters are for atoms at rest. Velocities are for the γ ray of 23.87 keV. The splitting has the sign of eQVzz, for the excited level's tabulated quadrupole moment Q of −132 mb (Stone, IAEA, INDC(NDS)-0833, 2021). A site's number counts its element's sites in the structure's order.", "The isomer shift is against CaSnO₃ or SnO₂, from the density at the nucleus by a straight line that is fitted to the measured shifts of 27 sites. How well it ranks similar crystals hasn't been tested.", "Spin–orbit coupling is left out, which can move the gradients at and beside Sn. In our tests it moved some heavy elements' by next to nothing, and Bi's in Bi₂Se₃ by over half."], "structure": {"cell": {"a": 4.583, "c": 10.73}, "sites": [["La", "2g", 0, 0.5, 0.2448], ["Rh", "1a", 0, 0, 0], ["Pd", "1b", 0.5, 0.5, 0], ["Pd", "2g", 0, 0.5, 0.6319], ["Sn", "1c", 0.5, 0.5, 0.5], ["Sn", "1d", 0, 0, 0.5], ["Sn", "2g", 0, 0.5, 0.8764]], "relaxed_in": "r²SCAN", "starting_structure": "a calculated one from the Alexandria database"}, "values": {"sites": {"Sn1": {"isomer_shift_mm_per_s": 1.77, "quadrupole_splitting_mm_per_s": 1.18, "Vzz_1e21_V_per_m2": -14.3, "asymmetry": 0, "Vzz_axis": "along c"}, "Sn2": {"isomer_shift_mm_per_s": 1.78, "quadrupole_splitting_mm_per_s": 1.2, "Vzz_1e21_V_per_m2": -14.5, "asymmetry": 0, "Vzz_axis": "along c"}, "Sn3": {"isomer_shift_mm_per_s": 1.68, "quadrupole_splitting_mm_per_s": -0.29, "Vzz_1e21_V_per_m2": 3.19, "asymmetry": 0.7, "Vzz_axis": "at right angles to c"}}, "mean_isomer_shift_mm_per_s": 1.73}, "ground_state": {"method": "r²SCAN", "program": "dft", "energy_above_hull_meV_per_atom": 17, "magnetic_order": "none"}, "notes_on_the_results": {"notes": ["By Löwdin's projections, Sn1's valence shell holds 1.38 s and 2.80 p electrons, of which the p orbital along the axis of Vzz holds 1.08 electrons, and the two across it 0.86 each on average; Sn2's valence shell holds 1.38 s and 2.81 p electrons, of which the p orbital along the axis of Vzz holds 1.08 electrons, and the two across it 0.86 each on average; Sn3's valence shell holds 1.36 s and 2.88 p electrons, of which the p orbital along the axis of Vzz holds 0.96 electrons, and the two across it 0.96 each on average. These counts move charge from anions to cations, so they compare only between sites with like neighbours, and to about 0.03 electron. In our tests such counts followed large changes of a gradient, but not always those of about 10%. In a few test crystals an s electron was worth about +3.6 mm/s of shift, and a p electron −0.4."]}, "run_times": {"this_property": ["r²SCAN single point with electric field gradients (10 atoms, 1,690 k-points): 31 s on 16 vCPUs (AMD EPYC).", "r²SCAN single point with electric field gradients (10 atoms, 784 k-points): 65 s on 4 vCPUs (AMD EPYC).", "r²SCAN single point (10 atoms, 384 k-points): 49 s on 4 vCPUs (AMD EPYC).", "Together these used 16 vCPU-minutes."]}}